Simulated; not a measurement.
{"formula": "Sr2Pt2Sn", "space_group": "Immm", "property": "Bader charges", "method": {"name": "r²SCAN, with Bader's analysis of the density", "program": "our DFT code", "known_error": "In our tests on over 100 crystals, our DFT code's and VASP's mean charges of an element differed by 0.01 e in the median, and by about 0.3 e at most, in perchlorates, where our DFT code's match a calculation with all the electrons."}, "notes": ["A Bader charge is not an oxidation state: in a salt it's usually smaller, and in an alloy it also counts how the atoms share the space.", "Our own script averages the atoms' charges, and gives any maximum of the density on a bond between two like atoms of a non-metal or metalloid to those atoms.", "Electrons between the atoms, as in an electride, count as an atom's unless the density has a maximum there.", "The values leave out spin–orbit coupling."], "values": {"mean_charges_e": {"Sr": 1.36, "Pt": -1.26, "Sn": -0.22}, "mean_basin_volumes_Å3": {"Sr": 19.2, "Pt": 28.9, "Sn": 29.2}}, "structure": {"cell": {"a": 4.517, "b": 5.854, "c": 9.493}, "sites": [["Sr", "4i", 0, 0, 0.3005], ["Pt", "4g", 0, 0.2667, 0], ["Sn", "2b", 0, 0.5, 0.5]], "relaxed_in": "r²SCAN", "starting_structure": "a calculated one from the Alexandria database"}, "ground_state": {"method": "r²SCAN", "program": "our DFT code", "energy_above_hull_meV_per_atom": 31, "magnetic_order": "none"}, "notes_on_the_results": {"notes": ["The remaining notes are on the crystal's structure and ground state.", "The crystal lies 31 meV per atom above another structure of this formula, one from OQMD in space group C2/c."]}, "run_times": {"this_property": ["Our DFT code, r²SCAN single point with Bader charges (5 atoms, 784 k-points): 36 s on 4 vCPUs (Intel Xeon)."]}}